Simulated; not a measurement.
{"formula": "La2Si2O7", "space_group": "C2/m", "property": "point defect", "of": {"defect": "interstitial La"}, "method": {"name": "r²SCAN supercell at one k-point, searched from several starting structures in PBEsol, corrected for its size, and set against HSE06's band edges", "program": "VASP 6.6.1, with our DFT code for the band edges and the permittivity, and pydefect 0.10.1 for the correction"}, "notes": ["Charges from +3 to −3 were calculated, in a supercell of 66 atoms whose images lie 9.5 Å apart. There, at one mean-value k-point, away from Γ, VASP relaxed 17 defect structures with PBEsol, and then, with r²SCAN, the best at each charge that the defect held. A relaxation stops, often at its first step in the second functional, once it is predicted to gain under 4 meV more in the first or 8 meV in the second, and that gain is counted. One that runs out of steps may have up to 50 meV left. The size correction (after Kumagai and Oba) uses a static permittivity of 9.8 to 11.5 by axis.", "Each charge's spin was chosen at a k-point that splits degenerate levels, and in PBEsol unless another came close there, so a higher one may be the true one. Only its likeliest places were calculated, so a lower one may have been missed. Only the nearest neighbours are listed, so longer bonds may be left out.", "The remaining notes are on the crystal's structure and ground state.", "The gap in r²SCAN is typically 20 to 30% too narrow, by our tests."], "caution": "Some of these results are doubtful; see the notes after them.", "structure": {"cell": {"a": 7.269, "b": 9.497, "c": 4.771, "beta": 100.81}, "sites": [["La", "4g", 0, 0.3029, 0], ["Si", "4i", 0.2116, 0, 0.4194], ["O", "2c", 0, 0, 0.5], ["O", "4i", 0.3647, 0, 0.7146], ["O", "8j", 0.2344, 0.1415, 0.2347]], "relaxed_in": "r²SCAN", "starting_structure": "a calculated one from the Alexandria database"}, "values": {"stable_charges": null, "transition_levels": null, "formation_energy_with_fermi_level_at_valence_band_top_eV": null, "formation_energy_with_fermi_level_in_mid_gap_eV": null}, "ground_state": {"method": "r²SCAN", "program": "our DFT code", "energy_above_hull_meV_per_atom": 62, "magnetic_order": "none"}, "notes_on_the_results": {"notes": ["The band edges are HSE06's, by our DFT code, 6.2 eV apart. Aligned by the mean electrostatic potential, HSE06's valence-band top lies 0.76 eV below r²SCAN's, and its conduction-band bottom 0.37 eV above r²SCAN's, whose gap is 5.09 eV with the supercell's settings. Unless it is said below, a deep level stays put while those edges move, so its depth changes by that edge's shift.", "The defect's levels aren't settled, since at a charge of −1 and −2 the whole cell rearranged. Started from the same rearrangement, the perfect supercell gains nothing that matters in PBEsol, so the rearrangement is the defect's own, and reaches too far for this cell.", "The study goes on without counting those runs of the defect, so none of the numbers below is settled. That leaves no calculated state at a charge of −1 and −2, though one there may be stable. It may lie far lower, so any formation energy below may be far too high, and any charge beyond those that were calculated is a guess. As the Fermi level rises through the gap, the defect's charge goes from +3 to +2, then +1, then 0. (+3/+2) lies 3.39 eV above the valence-band top and 2.83 eV below the conduction-band bottom. (+2/+1) lies 4.42 eV above the valence-band top and 1.81 eV below the conduction-band bottom. (+1/0) lies 5.42 eV above the valence-band top and 0.81 eV below the conduction-band bottom.", "At a charge of +3, it has 7 O at 2.36 to 2.64 Å, and 2 La atoms have moved 0.7 Å away from it. At a charge of +2, with one unpaired electron and 93% of the atoms' spin on three La, it has 7 O at 2.39 to 2.67 Å, and 2 La atoms have moved 0.7 Å away from it. At a charge of +1, it has 7 O at 2.44 to 2.71 Å, and 2 La atoms have moved 0.7 Å away from it. At a charge of 0, with one unpaired electron and 86% of the atoms' spin on three La, it has 7 O at 2.48 to 2.98 Å and 1 La at 2.97 Å, and one La atom has moved 1.3 Å away from it.", "Formation energy, not settled: 1.64 eV with the Fermi level in mid-gap (−7.69 eV at the valence-band top and 5.53 eV at the conduction-band bottom), under the conditions of growth that favour the defect most, with a chemical potential, counted from the element at 0 K, of −3.08 eV for La, in equilibrium with elemental Si, solid SiO₂ from the Materials Project and solid La₂SiO₅ from the Materials Project. Under the conditions that favour it least, it costs 5.15 eV more. Where the energy is below zero, the defect would form until it had moved the Fermi level. These energies put the crystal 16 meV per atom above its competing phases of other formulas, which is within the functional's error, so it is taken as level with them, which narrows the chemical potentials' range or fixes them.", "At a charge of +2 the defect can capture a hole from the valence-band top, which frees 3.39 eV. Its luminescence isn't settled, since its levels aren't, so these numbers are only for information. The atoms then move, by 3.5 amu^½ Å in mass-weighted distance, and give 0.81 eV to phonons, so the emission peaks at 2.58 eV. Of that relaxation, 0.35 eV is the correction for the cell's size, mostly for the ions' polarisation beyond it. The motion and its forces are only those within the cell. By the forces that set off that motion, the phonons' mean energy is 62 meV, and so the Huang–Rhys factor is 13. That makes the band 0.53 eV wide at half its height in the cold, and 0.58 eV at 300 K. The two states' parabolas cross 2.0 eV up, which is the classical barrier to capture without light. Any error in HSE06's gap passes into these energies.", "At a charge of −2 and −3 at least one starting structure didn't settle, or rearranged the whole cell, and is left out. Where La has a partly filled d or f shell, its levels are less sure, since r²SCAN misplaces such a shell. Much of the conduction-band bottom lies on La, whose 4f levels r²SCAN misplaces, so the defect's levels are less sure than usual.", "These further numbers aren't settled. States at a charge of −1 and −2 aren't counted, since the whole cell rearranged. If they are counted, then by r²SCAN's own states, at +3, +2, +1, 0, −1 and −2, (0/−1) lies 0.73 eV below the conduction-band bottom, and (−1/−2) lies 0.12 eV below the conduction-band bottom.", "The remaining notes are on the crystal's structure and ground state.", "The crystal lies 62 meV per atom above another structure of this formula, in space group P4_1."], "on_the_method": {"known_error": "This sort of defect wasn't checked systematically, but donors' levels deeper than 0.1 eV were 0.4 eV from measured ones on average, and anion vacancies' 0.6 eV; formation energies were 0.5 eV off for Schottky and Frenkel pairs, nearly all in halides, and a like calculation of neutral oxygen vacancies was 0.8 eV off."}}, "run_times": {"this_property": ["Our DFT code, r²SCAN single point (11 atoms, 75 k-points): 8 s on 4 vCPUs (AMD EPYC).", "Our DFT code, HSE06 single point with band energies (11 atoms, 36 k-points, bands at 3 k-points): 42 s on 16 vCPUs (AMD EPYC).", "Our DFT code, r²SCAN single point with band energies (11 atoms, 135 k-points, bands at 4 k-points): 10 s on 4 vCPUs (AMD EPYC).", "Our DFT code, r²SCAN DFPT Γ-point phonons, permittivity and Born charges with their ground state (11 atoms, 75 k-points, further k-points of its own for the field's response): 17 s on 16 vCPUs (AMD EPYC).", "pydefect, finite-size charge corrections, 22 runs: 2 to 3 s each on 4 vCPUs, summing to 46 s.", "Its runs, timed or not, include those on the perfect crystal, and any on an element, but not those behind its hull of competing phases."]}}